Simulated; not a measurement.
{"formula": "YPd2Bi", "space_group": "Pmmn", "property": "orbital make-up of the electronic states", "method": {"name": "r²SCAN, with Löwdin's projections of the states", "program": "our DFT code", "known_error": "In our tests on 61 crystals, our DFT code and VASP agreed within 0.05 eV on a centre and 1 point on a share nine times in ten, but another choice of orbitals often changes a share by 10 to 60% of itself, and typically moves a centre by 0.1 eV, or by 0.3 for an early metal's d and 0.7 for a metal's p."}, "notes": ["Our DFT code projects the states on free atoms' orbitals, made orthogonal by Löwdin's method, and our own script averages over energy, so counts and shares are approximate.", "A shell's centre is the mean energy of the middle 80% of its filled states, over all its element's atoms, and its marks are the means around their 10% and 90% points. Its count includes its share of the bonds, so a formally empty shell has one too.", "Energies are from the Fermi level, and states are counted down to −12 eV, or −17 for Y 4d, Bi 6s and Bi 6p. A shell may have gaps between its marks, so its centre is a mean and needn't be a level. Weight in a distant band can pull a mark far out, and the centre too.", "Densities of states are of both spins, and are converged to about 5%, except beside narrow peaks and in dips. Those at the Fermi level are averaged over about 0.1 eV, so beside a steep edge they take in its tail.", "The rest of the states lies in shells that aren't named, such as most elements' outer s, or in no orbital, as between the atoms. Most metals' empty p shells aren't projected on, so their neighbours' counts and shares take in part of that weight.", "The d shell of Y is wide enough to take in part of the neighbours' states, so its weight in the filled states and at the Fermi level can be too high.", "These states are calculated without spin–orbit coupling, which would split Bi 6p."], "values": {"filled_shells": {"Y 4d": {"electrons_per_atom": 2.0, "centre_eV": -3.02, "lower_mark_eV": -7.0, "upper_mark_eV": -0.7}, "Pd 4d": {"electrons_per_atom": 9.4, "centre_eV": -3.15, "lower_mark_eV": -4.5, "upper_mark_eV": -1.8}, "Bi 6s": {"electrons_per_atom": 1.7, "centre_eV": -11.65, "lower_mark_eV": -12.1, "upper_mark_eV": -6.1}, "Bi 6p": {"electrons_per_atom": 3.5, "centre_eV": -3.61, "lower_mark_eV": -5.5, "upper_mark_eV": -0.9}}, "states_at_the_fermi_level_per_eV_per_atom": 0.18, "mean_states_per_eV_per_atom_in_ranges_from_the_fermi_level": {"−1.5 to 0 eV": 0.51, "−0.3 to 0 eV": 0.15, "0 to 0.3 eV": 0.25, "0 to 1.5 eV": 0.41}, "shares_at_the_fermi_level_percent": {"Y 4d": 42, "Pd 4d": 22, "Bi 6p": 14, "Bi 6s": 3, "the rest": 19}, "states_at_the_fermi_level_per_eV_per_atom_of_its_element": {"Y 4d": 0.3, "Pd 4d": 0.078, "Bi 6s": 0.023, "Bi 6p": 0.1}}, "structure": {"origin_choice": 2, "cell": {"a": 4.973, "b": 6.489, "c": 5.075}, "sites": [["Y", "2a", 0.25, 0.25, 0.2129], ["Pd", "4e", 0.25, 0.0058, 0.687], ["Bi", "2b", 0.25, 0.75, 0.2186]], "relaxed_in": "r²SCAN", "starting_structure": "a calculated one from the Alexandria database"}, "ground_state": {"method": "r²SCAN", "program": "our DFT code", "energy_above_hull_meV_per_atom": 99, "magnetic_order": "none"}, "notes_on_the_results": {"notes": ["Within 1.5 eV of the Fermi level the density of states, per eV and atom and averaged over about 0.1 eV, is highest (0.86) at −1.10 eV. Within 1.5 eV of the Fermi level it is lowest (0.12) at −0.10 eV."]}, "run_times": {"this_property": ["Our DFT code, r²SCAN single point with density of states (8 atoms, 294 k-points, 1,690-point k-mesh for the density of states): 16 s on 16 vCPUs (AMD EPYC)."]}}